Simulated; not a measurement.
{"formula": "Bi3AlS6", "space_group": "Cmc2_1", "property": "Raman spectrum", "method": {"name": "harmonic modes at Γ, from force constants by displacements in r²SCAN+rVV10, and Born charges and Raman tensors by perturbation theory in r²SCAN, with Placzek's formula for a powder's areas at 532 nm and 300 K, off resonance", "program": "The DFT code, with our own scripts for the modes, their symmetries and their areas", "known_error": "In our tests on 40 insulators, half of 110 measured Raman lines were met within 1.4%, and nine in ten within 7%; the line of largest area was the one that is measured strongest in 8 of 10 crystals (whose spectra we took from memory), and no efficiency was set against a measured one."}, "notes": ["Strongest means of largest area. Widths aren't calculated, and a narrow line may stand taller.", "Only a few kinds of bond are examined in naming a mode's motion, so it may also stretch others.", "The vibrations are calculated without spin–orbit coupling, which can shift them with such heavy atoms.", "Stability away from Γ wasn't calculated.", "The remaining notes are on the crystal's structure and ground state.", "Without spin–orbit coupling, the gap in r²SCAN+rVV10 of a compound of Pb, Bi or Po can be far wider than the real one, as it is in PbTe and Bi₂Te₃.", "With spin–orbit coupling a gap in r²SCAN+rVV10 is usually too narrow, so it needn't be nearer the real one than the gap without."], "caution": "Some of these results are doubtful; see the notes after them.", "values": {"lines_allowed_by_symmetry": 57, "strongest_line_cm-1": 196, "strongest_line_percent_of_area": 15, "strongest_line_efficiency_1e-9_per_cm_per_sr": 1600, "total_efficiency_1e-9_per_cm_per_sr": 11000, "lines": [{"frequency_cm-1": 26, "symmetry": "A2", "area_percent_of_strongest": null, "kinetic_energy_and_motion": "Bi 98%"}, {"frequency_cm-1": 35, "symmetry": "B1", "area_percent_of_strongest": null, "kinetic_energy_and_motion": "Bi 98%"}, {"frequency_cm-1": 35, "symmetry": "B2", "area_percent_of_strongest": null, "kinetic_energy_and_motion": "Bi 95%"}, {"frequency_cm-1": 37, "symmetry": "A2", "area_percent_of_strongest": null, "kinetic_energy_and_motion": "Bi 97%"}, {"frequency_cm-1": 37, "symmetry": "A1", "area_percent_of_strongest": null, "kinetic_energy_and_motion": "Bi 97%"}, {"frequency_cm-1": 43, "symmetry": "A1", "area_percent_of_strongest": null, "kinetic_energy_and_motion": "Bi 95%"}, {"frequency_cm-1": 54, "symmetry": "B2", "area_percent_of_strongest": 11, "kinetic_energy_and_motion": "Bi 93%"}, {"frequency_cm-1": 58, "symmetry": "B1", "area_percent_of_strongest": 12, "kinetic_energy_and_motion": "Bi 96%"}, {"frequency_cm-1": 68, "symmetry": "A2", "area_percent_of_strongest": 7, "kinetic_energy_and_motion": "Bi 93%"}, {"frequency_cm-1": 70, "symmetry": "A2", "area_percent_of_strongest": 7, "kinetic_energy_and_motion": "Bi 96%"}, {"frequency_cm-1": 72, "symmetry": "B1", "area_percent_of_strongest": 4, "kinetic_energy_and_motion": "S 64%, Bi 23%; shifts AlS₄ groups"}, {"frequency_cm-1": 80, "symmetry": "A1", "area_percent_of_strongest": 19, "kinetic_energy_and_motion": "Bi 74%, S 19%"}, {"frequency_cm-1": 85, "symmetry": "B2", "area_percent_of_strongest": 8, "kinetic_energy_and_motion": "Bi 95%"}, {"frequency_cm-1": 95, "symmetry": "B2", "area_percent_of_strongest": 9, "kinetic_energy_and_motion": "S 48%, Bi 39%"}, {"frequency_cm-1": 100, "symmetry": "B2", "area_percent_of_strongest": 12, "kinetic_energy_and_motion": "Bi 61%, S 30%"}, {"frequency_cm-1": 103, "symmetry": "A1", "area_percent_of_strongest": 26, "kinetic_energy_and_motion": "S 53%, Bi 39%"}, {"frequency_cm-1": 112, "symmetry": "B1", "area_percent_of_strongest": 5, "kinetic_energy_and_motion": "Bi 72%, S 27%"}, {"frequency_cm-1": 118, "symmetry": "A1", "area_percent_of_strongest": 16, "kinetic_energy_and_motion": "Bi 64%, S 32%"}, {"frequency_cm-1": 119, "symmetry": "A2", "area_percent_of_strongest": 47, "kinetic_energy_and_motion": "S 73%, Al 20%; shifts AlS₄ groups"}, {"frequency_cm-1": 121, "symmetry": "B1", "area_percent_of_strongest": 15, "kinetic_energy_and_motion": "S 77%, Bi 23%; stretches Bi–S"}, {"frequency_cm-1": 127, "symmetry": "A1", "area_percent_of_strongest": 24, "kinetic_energy_and_motion": "S 63%, Bi 32%"}, {"frequency_cm-1": 148, "symmetry": "A2", "area_percent_of_strongest": 7, "kinetic_energy_and_motion": "S 97%; turns AlS₄ groups"}, {"frequency_cm-1": 149, "symmetry": "B1", "area_percent_of_strongest": 6, "kinetic_energy_and_motion": "S 91%; stretches Bi–S"}, {"frequency_cm-1": 152, "symmetry": "B2", "area_percent_of_strongest": 19, "kinetic_energy_and_motion": "S 83%, Bi 16%; stretches Bi–S"}, {"frequency_cm-1": 159, "symmetry": "B2", "area_percent_of_strongest": 5, "kinetic_energy_and_motion": "S 89%; stretches Bi–S"}, {"frequency_cm-1": 163, "symmetry": "A2", "area_percent_of_strongest": 1, "kinetic_energy_and_motion": "S 97%; stretches Bi–S"}, {"frequency_cm-1": 165, "symmetry": "A1", "area_percent_of_strongest": 21, "kinetic_energy_and_motion": "S 88%; stretches Bi–S"}, {"frequency_cm-1": 169, "symmetry": "A2", "area_percent_of_strongest": 10, "kinetic_energy_and_motion": "S 96%; stretches Bi–S"}, {"frequency_cm-1": 169, "symmetry": "B2", "area_percent_of_strongest": 16, "kinetic_energy_and_motion": "S 76%"}, {"frequency_cm-1": 170, "symmetry": "A1", "area_percent_of_strongest": 22, "kinetic_energy_and_motion": "S 82%, Al 16%; stretches Bi–S"}, {"frequency_cm-1": 183, "symmetry": "B1", "area_percent_of_strongest": 4, "kinetic_energy_and_motion": "S 96%; turns AlS₄ groups"}, {"frequency_cm-1": 185, "symmetry": "A2", "area_percent_of_strongest": "<1", "kinetic_energy_and_motion": "S 92%; stretches Bi–S"}, {"frequency_cm-1": 188, "symmetry": "B1", "area_percent_of_strongest": 4, "kinetic_energy_and_motion": "S 84%; bends AlS₄ groups"}, {"frequency_cm-1": 193, "symmetry": "A1", "area_percent_of_strongest": 15, "kinetic_energy_and_motion": "S 85%; bends AlS₄ groups"}, {"frequency_cm-1": 196, "symmetry": "B2", "area_percent_of_strongest": 46, "kinetic_energy_and_motion": "S 94%; stretches Bi–S"}, {"frequency_cm-1": 196, "symmetry": "A1", "area_percent_of_strongest": 100, "kinetic_energy_and_motion": "S 97%; stretches Bi–S"}, {"frequency_cm-1": 197, "symmetry": "A1", "area_percent_of_strongest": 23, "kinetic_energy_and_motion": "S 91%; stretches Bi–S"}, {"frequency_cm-1": 203, "symmetry": "B2", "area_percent_of_strongest": 6, "kinetic_energy_and_motion": "S 85%; bends AlS₄ groups"}, {"frequency_cm-1": 205, "symmetry": "B1", "area_percent_of_strongest": 21, "kinetic_energy_and_motion": "S 99%; stretches Bi–S"}, {"frequency_cm-1": 217, "symmetry": "A2", "area_percent_of_strongest": "<1", "kinetic_energy_and_motion": "S 100%; stretches Bi–S"}, {"frequency_cm-1": 228, "symmetry": "A2", "area_percent_of_strongest": "<1", "kinetic_energy_and_motion": "S 92%; bends AlS₄ groups"}, {"frequency_cm-1": 236, "symmetry": "B2", "area_percent_of_strongest": "<1", "kinetic_energy_and_motion": "S 94%; stretches Bi–S"}, {"frequency_cm-1": 237, "symmetry": "B1", "area_percent_of_strongest": 2, "kinetic_energy_and_motion": "S 98%; stretches Bi–S"}, {"frequency_cm-1": 251, "symmetry": "A1", "area_percent_of_strongest": 5, "kinetic_energy_and_motion": "S 87%; bends AlS₄ groups"}, {"frequency_cm-1": 267, "symmetry": "B1", "area_percent_of_strongest": 2, "kinetic_energy_and_motion": "S 92%; bends AlS₄ groups"}, {"frequency_cm-1": 271, "symmetry": "B2", "area_percent_of_strongest": 7, "kinetic_energy_and_motion": "S 94%; bends AlS₄ groups"}, {"frequency_cm-1": 285, "symmetry": "A1", "area_percent_of_strongest": 4, "kinetic_energy_and_motion": "S 97%; stretches Bi–S"}, {"frequency_cm-1": 295, "symmetry": "A2", "area_percent_of_strongest": 6, "kinetic_energy_and_motion": "S 99%; stretches Bi–S"}, {"frequency_cm-1": 308, "symmetry": "B2", "area_percent_of_strongest": "<1", "kinetic_energy_and_motion": "S 97%; stretches Bi–S"}, {"frequency_cm-1": 343, "symmetry": "A1", "area_percent_of_strongest": 11, "kinetic_energy_and_motion": "S 99%; stretches Al–S symmetrically"}, {"frequency_cm-1": 347, "symmetry": "B2", "area_percent_of_strongest": 2, "kinetic_energy_and_motion": "S 99%; stretches Al–S symmetrically"}, {"frequency_cm-1": 409, "symmetry": "A1", "area_percent_of_strongest": 14, "kinetic_energy_and_motion": "Al 59%, S 40%; stretches Al–S antisymmetrically"}, {"frequency_cm-1": 409, "symmetry": "B1", "area_percent_of_strongest": 12, "kinetic_energy_and_motion": "Al 56%, S 43%; stretches Al–S antisymmetrically"}, {"frequency_cm-1": 410, "symmetry": "B2", "area_percent_of_strongest": 23, "kinetic_energy_and_motion": "Al 58%, S 42%; stretches Al–S antisymmetrically"}, {"frequency_cm-1": 417, "symmetry": "A2", "area_percent_of_strongest": "<1", "kinetic_energy_and_motion": "Al 58%, S 41%; stretches Al–S antisymmetrically"}, {"frequency_cm-1": 461, "symmetry": "A1", "area_percent_of_strongest": 17, "kinetic_energy_and_motion": "Al 65%, S 35%; stretches Al–S antisymmetrically"}, {"frequency_cm-1": 461, "symmetry": "B2", "area_percent_of_strongest": 3, "kinetic_energy_and_motion": "Al 66%, S 33%; stretches Al–S antisymmetrically"}], "optical_modes_by_where_symmetry_allows_them": {"Raman": "13A2", "Raman and infrared": "16A1 + 12B1 + 16B2"}, "mean_electronic_permittivity": 10.58}, "structure": {"cell": {"a": 10.965, "b": 13.591, "c": 6.534}, "sites": [["Bi", "4a", 0, 0.1032, 0], ["Bi", "8b", 0.1858, 0.396, 0.0675], ["Al", "4a", 0, 0.3018, 0.6145], ["S", "4a", 0, 0.2801, 0.2763], ["S", "4a", 0, 0.454, 0.7527], ["S", "8b", 0.1609, 0.027, 0.2866], ["S", "8b", 0.163, 0.2357, 0.7781]], "relaxed_in": "r²SCAN+rVV10", "starting_structure": "a calculated one from the Alexandria database"}, "ground_state": {"method": "r²SCAN+rVV10", "program": "dft", "energy_above_hull_meV_per_atom": 36, "magnetic_order": "none"}, "notes_on_the_results": {"notes": ["Its lines under 50 cm⁻¹ aren't counted among the strongest, in the shares or in the efficiencies. They lie close to the laser's own line, and their areas go nearly as the inverse square of an unsure frequency. As calculated, and in percent of the strongest line above 50 cm⁻¹, those areas are 56 at 26, 242 at 35, 212 at 35, 66 at 37, 341 at 37 and 91 at 43 cm⁻¹.", "A spectrum might not resolve the strongest and the lines at 196.0 and 197.4 cm⁻¹. As one line, they would have an efficiency of 2785 × 10⁻⁹ per cm and steradian, but only vibrations that symmetry makes equal count as one line here.", "In the vibration at 196 cm⁻¹, with the largest move of an atom taken as 0.1 Å, the first-order changes of length include −0.08 to +0.09 Å for Bi–S (2.70 to 3.13 Å long, and changing most at 2.89).", "For the three strongest lines above 50 cm⁻¹, the sites with at least 15% of the kinetic energy are: S3 (41%), S4 (39%) and S2 (16%) in the A1 line at 196 cm⁻¹; S4 (38%), S2 (26%) and Al (20%) in the A2 line at 119 cm⁻¹; S3 (65%) and S4 (16%) in the B2 line at 196 cm⁻¹. An element's sites are numbered in the structure's order.", "With a least direct gap of only 1.97 eV in r²SCAN+rVV10, the Raman strengths are rough, and in our test a gap of 1.2 eV gave ZnO the wrong strongest line. They grow fast as a gap narrows, so any error in the gap shows in them, and a laser of 2.33 eV that is near the real gap, or above it, gives other strengths, by resonance.", "Polar modes are given at their transverse frequencies, with only the Raman area that is scattered within about 15 cm⁻¹ of those. Their longitudinal and oblique waves scatter at other frequencies, up to 480 cm⁻¹, and are left out of the lines, the total and the shares."]}, "run_times": {"this_property": ["r²SCAN+rVV10 finite-difference Γ-point phonons with their ground state (20 atoms, 36 k-points): 2.9 min on 16 vCPUs (AMD EPYC).", "r²SCAN DFPT permittivity and Born charges with their ground state (20 atoms, 36 k-points, further k-points of its own for the field's response): 43 s on 16 vCPUs (AMD EPYC).", "r²SCAN DFPT Raman tensors and χ⁽²⁾ with their ground state (20 atoms, 36 k-points, 96-point k-mesh for the density and further k-points of its own for the field's response): 7.8 min on 16 vCPUs (AMD EPYC).", "Together these used 3.0 vCPU-hours."]}}